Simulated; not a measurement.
{"formula": "CsNaRuBr6", "space_group": "C2", "property": "relaxed structure and formation energy", "method": {"name": "r²SCAN+rVV10", "program": "dft"}, "notes": ["A learned potential took the relaxation's first steps, and DFT finished it. No distortion of lower symmetry was looked for, except any that an order of spins or orbitals brings, so the crystal may be unstable against one.", "The hull is built from a list of measured and predicted phases of these elements, in the same method. Most of those were relaxed by a learned potential and then loosely by DFT, which in a few left the potential's cell as it was.", "In our tests the cohesive energies of 22 transition metals missed by 0.4 eV per atom on average, and a compound carries its elements' errors in proportion.", "A label such as Br1 counts that element's sites, in the structure's order.", "The formation energy is relative to bcc Cs, bcc Na, hcp Ru and solid Br₂.", "Our list of phases has no other structure of this formula, so none was compared.", "Its gap is called direct or indirect in the zone of the magnetic cell, which is twice as large as the crystal's primitive cell and folds its bands.", "Without a U, the gap in r²SCAN+rVV10 of a compound with moments on an open d shell can be several times too narrow.", "The calculation leaves out spin–orbit coupling, which is strong on Ru, and can change or remove the moments, and with them the order and any gap.", "r²SCAN+rVV10 can choose the wrong magnetic order, or give one to a crystal that really has none."], "caution": "Some of these results are doubtful; see the notes after them.", "values": {"formation_energy_eV_per_atom": -1.011, "energy_above_hull_meV_per_atom": 93, "cohesive_energy_eV_per_atom": 2.95, "band_gap_eV": 0.51, "gap_is_direct": true, "least_direct_gap_eV": 0.51, "density_g_per_cm3": 3.69, "volume_Å3_per_atom": 36.79, "magnetic_order": "antiferromagnetic", "kind_of_order_is_decided_in_this_method": true, "net_moment_μB_per_formula_unit": 0.0, "dimensions_of_bonding": 3, "is_polar": true, "nearest_neighbours_Å": {"Ru–Br": 2.48, "Na–Br": 2.88, "Cs–Br": 3.51}, "neighbours": {"Cs": "6 Br (2 at 3.51, 2 at 3.56 and 2 at 3.60 Å)", "Na": "6 Br (2 at 2.88, 2 at 2.89 and 2 at 2.93 Å) [NaBr₆ octahedron, angles 72 to 115°]", "Ru": "6 Br (4 at 2.48 and 2 at 2.51 Å) [RuBr₆ octahedron]", "Br1": "1 Ru at 2.48 Å, 1 Na at 2.93 Å and 1 Cs at 3.51 Å", "Br2": "1 Ru at 2.48 Å, 1 Na at 2.89 Å and 1 Cs at 3.56 Å", "Br3": "1 Ru at 2.51 Å, 1 Na at 2.88 Å and 1 Cs at 3.60 Å"}, "lowest_mixture_of_other_formulas": [{"formula": "Cs2RuBr6", "space_group": "Fm-3m", "share_of_atoms": 0.5, "formation_energy_eV_per_atom": -1.218, "structure_is_from": "Alexandria"}, {"formula": "RuBr4", "space_group": "Pbca", "share_of_atoms": 0.278, "formation_energy_eV_per_atom": -0.344, "structure_is_by_analogy": true}, {"formula": "NaBr", "space_group": "Fm-3m", "share_of_atoms": 0.222, "formation_energy_eV_per_atom": -1.8, "structure_is_from": "the Materials Project"}], "energy_above_that_mixture_meV_per_atom": 93}, "structure": {"cell": {"a": 7.403, "b": 11.529, "c": 7.768, "beta": 92.87}, "sites": [["Cs", "2a", 0, 0, 0], ["Na", "2b", 0, 0.693, 0.5], ["Ru", "2b", 0, 0.333, 0.5], ["Br", "4c", 0.1554, 0.488, 0.673], ["Br", "4c", 0.1672, 0.1856, 0.6787], ["Br", "4c", 0.2462, 0.3271, 0.2888]], "relaxed_in": "r²SCAN+rVV10", "before_relaxation": {"source": "a calculated one from the Alexandria database", "space_group": "P312", "cell": {"a": 7.301, "c": 7.863}, "sites": [["Cs", "1a", 0, 0, 0], ["Na", "1d", "1/3", "2/3", 0.5], ["Ru", "1f", "2/3", "1/3", 0.5], ["Br", "6l", 0.3928, 0.0475, 0.6859]]}}, "notes_on_the_results": {"notes": ["The crystal's relaxation began in space group P312 with 9 atoms in the primitive cell, and didn't keep that symmetry.", "Through its 6 Br, Na shares edges with 3 Ru. Through its 6 Br, Ru shares edges with 3 Na. That count leaves out Cs."], "on_the_method": {"known_error": "On compounds with a large volume per atom in our tests, it missed measured formation enthalpies by 0.06 eV per atom and volumes by 1.7% on average. Its competing phases and elements may have used any of our builds. Put on one zero, their energies agreed within 0.13 meV per atom in nine of ten, but about one magnetic run in fifty ended in another state."}}, "run_times": {"relaxation_and_ground_state": ["The learned potential PET-MAD, first guess at the structure, which DFT may not use (9 atoms): 10 s on 4 vCPUs (AMD EPYC).", "r²SCAN+rVV10 single point, 3 runs (9 atoms, spin-polarised): from 42 s (96 k-points, light settings) to 66 s (48 k-points) on 4 vCPUs (Intel Xeon), summing to 2.5 min.", "r²SCAN+rVV10 single point (18 atoms, 48 k-points, spin-polarised, light settings): 18 s on 16 vCPUs (Intel Xeon).", "r²SCAN+rVV10 relaxation, 2 runs (9 atoms, spin-polarised): 91 s (7×7×7 k-mesh, 2 steps) and 3.1 min (150 k-points, 8 steps) on 16 vCPUs (Intel Xeon).", "r²SCAN+rVV10 single point (9 atoms, 96 k-points, light settings): 15 s on 4 vCPUs (Intel Xeon).", "r²SCAN+rVV10 single point, 6 runs (spin-polarised): from 17 s (18 atoms, 48 k-points, light settings) to 28 s (9 atoms, 128 k-points) on 16 vCPUs (Intel Xeon), summing to 2.4 min.", "r²SCAN+rVV10 relaxation, 5 runs (spin-polarised): from 31 s (18 atoms, 72 k-points, 2 steps) to 4.3 min (18 atoms, 32 k-points, 13 steps) on 16 vCPUs (Intel Xeon), summing to 7.1 min.", "r²SCAN+rVV10 single point with band energies, 3 runs (18 atoms, 72 k-points, spin-polarised): from 57 s (bands at 15 k-points) to 1.8 min (bands at 45 k-points) on 16 vCPUs (Intel Xeon), summing to 3.9 min.", "Together these used 5.1 vCPU-hours."]}}